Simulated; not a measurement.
{"formula": "Ti3TaC4", "space_group": "Cmmm", "property": "electric field gradients and quadrupole couplings", "method": {"name": "r²SCAN", "program": "dft", "known_error": "In our tests on 74 crystals, 83 quadrupole couplings of various elements lay typically 10% from the measured ones, and within 25% four times in five, though small ones can be far off."}, "notes": ["The gradients are for atoms at rest. Vzz is the tensor's principal value of largest size. A coupling is the size of eQVzz/h, for the isotope's tabulated quadrupole moment Q (Stone, IAEA, INDC(NDS)-0833, 2021). A site's number counts its element's sites in the structure's order.", "Spin–orbit coupling is left out, which can move the gradients at and beside Ta. In our tests it moved some heavy elements' by next to nothing, and Bi's in Bi₂Se₃ by over half."], "caution": "Some of these results are doubtful; see the notes after them.", "values": {"sites": {"Ti1": {"Vzz_1e21_V_per_m2": 0.35, "asymmetry": 0.17, "Vzz_axis": "along a", "isotope": "49Ti", "quadrupole_coupling_size_MHz": 2.08, "highest_NQR_line_MHz": 0.445}, "Ti2": {"Vzz_1e21_V_per_m2": -0.32, "asymmetry": 0.85, "Vzz_axis": "at 41° to its shortest bond (to C)", "isotope": "49Ti", "quadrupole_coupling_size_MHz": 1.94, "highest_NQR_line_MHz": 0.383}, "Ta": {"Vzz_1e21_V_per_m2": 1.51, "asymmetry": 0.47, "isotope": "181Ta", "quadrupole_coupling_size_MHz": 116, "highest_NQR_line_MHz": 24.3}, "C1": {"Vzz_1e21_V_per_m2": 0.19, "asymmetry": 0.3}, "C2": {"Vzz_1e21_V_per_m2": -0.25, "asymmetry": 0.03}}}, "structure": {"cell": {"a": 6.172, "b": 8.722, "c": 3.09}, "sites": [["Ti", "2a", 0, 0, 0], ["Ti", "4f", 0.25, 0.25, 0.5], ["Ta", "2b", 0.5, 0, 0], ["C", "4h", 0.2478, 0, 0.5], ["C", "4i", 0, 0.249, 0]], "relaxed_in": "r²SCAN", "starting_structure": "a calculated one from the Alexandria database"}, "ground_state": {"method": "r²SCAN", "program": "dft", "energy_above_hull_meV_per_atom": 3, "magnetic_order": "none"}, "notes_on_the_results": {"notes": ["At Ti1, a coarser mesh of k-points changes the gradient by 12%.", "At Ta, C1 and C2, a coarser mesh of k-points may change the gradient by up to a quarter, or by 0.04 × 10²¹ V/m² where it is small.", "Where the asymmetry is near 1, Vzz's sign and axis say little."]}, "run_times": {"this_property": ["r²SCAN single point with electric field gradients, 2 runs (8 atoms): 7 s (4,394 k-points) and 9 s (2,448 k-points) on 16 vCPUs (AMD EPYC)."]}}